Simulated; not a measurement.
{"formula": "AuBO3", "space_group": "P2_1/c", "property": "Mössbauer parameters", "of": {"nucleus": "197Au"}, "method": {"name": "r²SCAN+rVV10", "program": "dft", "known_error": "Those of linear gold(I) were 11 to 38% too small, and those of square-planar gold(III) up to 1.9 mm/s off, most of all where the measured one is near zero."}, "notes": ["Spin–orbit coupling is left out, which can move the gradients at and beside Au. In our tests it moved some heavy elements' by next to nothing, and Bi's in Bi₂Se₃ by over half.", "The remaining notes are on the crystal's structure and ground state.", "In our tests on compounds of Rh, Ir, Pd, Pt or Au with oxygen or a halogen, the gap in r²SCAN+rVV10 was typically 30 to 50% narrower than HSE06's, which may itself be too wide."], "structure": {"cell": {"a": 7.875, "b": 4.627, "c": 6.95, "beta": 113.85}, "sites": [["Au", "4e", 0.2476, 0.2491, 0.4046], ["B", "4e", 0.2458, 0.7268, 0.1534], ["O", "4e", 0.134, 0.5941, 0.2318], ["O", "4e", 0.2396, 0.0339, 0.1502], ["O", "4e", 0.3599, 0.5978, 0.0774]], "relaxed_in": "r²SCAN+rVV10", "starting_structure": "a calculated one from the Open Quantum Materials Database"}, "values": {"sites": {"Au": {"isomer_shift_mm_per_s": null, "quadrupole_splitting_mm_per_s": -1.4, "Vzz_1e21_V_per_m2": -12.3, "asymmetry": 0.68, "Vzz_axis": "at 49° to its shortest bond (to O)"}}}, "ground_state": {"method": "r²SCAN+rVV10", "program": "dft", "energy_above_hull_meV_per_atom": 87, "magnetic_order": "none"}, "notes_on_the_results": {"notes": ["The parameters are for atoms at rest. Velocities are for the γ ray of 77.3 keV. The splitting has the sign of eQVzz, for the ground level's tabulated quadrupole moment Q of +547 mb (Stone, IAEA, INDC(NDS)-0833, 2021).", "At Au the isomer shift comes out as −0.15 mm/s.", "By Löwdin's projections in the DFT code, Au's d orbitals hold 8.97 electrons, and dxy + dx²−y² − (dxz + dyz)/2 − dz² is −0.30, with z along the axis of Vzz. These counts move charge from anions to cations, so they compare only between sites with like neighbours, and to about 0.03 electron. A positive imbalance makes Vzz more positive, but uneven p orbitals, which aren't counted, often outweigh it.", "The isomer shift is against a source in Pt, from the density at the nucleus by a straight line that is fitted to the measured shifts of 12 sites. It misses those by nearly a fifth of their range, so the shift isn't given as a value."]}, "run_times": {"this_property": ["r²SCAN+rVV10 single point with electric field gradients (20 atoms, 168 k-points): 18 s on 4 vCPUs (Intel Xeon).", "r²SCAN+rVV10 single point (20 atoms, 168 k-points): 13 s on 16 vCPUs (AMD EPYC).", "Together these used 4.7 vCPU-minutes."]}}